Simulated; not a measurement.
{"formula": "Ag2Sb3S6", "space_group": "C2/m", "property": "Mössbauer parameters", "of": {"nucleus": "121Sb"}, "method": {"name": "r²SCAN", "program": "dft", "known_error": "In our tests its isomer shifts missed 16 measured ones by 0.5 mm/s on average, and its quadrupole couplings missed 83 measured ones of various elements, three of them Sb's, by 10% in the median."}, "notes": ["The parameters are for atoms at rest. Velocities are for the γ ray of 37.13 keV. The coupling is eQVzz, for the ground level's tabulated quadrupole moment Q of −543 mb (Stone, IAEA, INDC(NDS)-0833, 2021). A site's number counts its element's sites in the structure's order.", "The isomer shift is against InSb, from the density at the nucleus by a straight line that is fitted to the measured shifts of 16 sites. In our tests that line put InSb itself at +0.47 mm/s, and not at zero. How well it ranks similar crystals hasn't been tested.", "Spin–orbit coupling is left out, which can move the gradients at and beside Sb. In our tests it moved some heavy elements' by next to nothing, and Bi's in Bi₂Se₃ by over half.", "Where the asymmetry is near 1, the signs and Vzz's axis say little."], "structure": {"cell": {"a": 6.756, "b": 11.641, "c": 6.748, "beta": 110.88}, "sites": [["Ag", "4g", 0, 0.1657, 0], ["Sb", "2c", 0, 0, 0.5], ["Sb", "4h", 0, 0.3325, 0.5], ["S", "4i", 0.2342, 0, 0.2455], ["S", "8j", 0.2497, 0.1718, 0.7449]], "relaxed_in": "r²SCAN", "starting_structure": "a calculated one from the Alexandria database"}, "values": {"sites": {"Sb1": {"isomer_shift_mm_per_s": -7.46, "quadrupole_coupling_mm_per_s": 1.05, "Vzz_1e21_V_per_m2": -2.39, "asymmetry": 0.91, "Vzz_axis": "towards a neighbouring S"}, "Sb2": {"isomer_shift_mm_per_s": -7.18, "quadrupole_coupling_mm_per_s": -1.11, "Vzz_1e21_V_per_m2": 2.52, "asymmetry": 0.8, "Vzz_axis": "at 70° to its shortest bond (to S)"}}, "mean_isomer_shift_mm_per_s": -7.27}, "ground_state": {"method": "r²SCAN", "program": "dft", "energy_above_hull_meV_per_atom": 63, "magnetic_order": "none"}, "notes_on_the_results": {"notes": ["By Löwdin's projections, Sb1's valence shell holds 1.90 s and 2.31 p electrons, of which the p orbital along the axis of Vzz holds 0.78 electrons, and the two across it 0.77 each on average; Sb2's valence shell holds 1.89 s and 2.32 p electrons, of which the p orbital along the axis of Vzz holds 0.76 electrons, and the two across it 0.78 each on average. These counts move charge from anions to cations, so they compare only between sites with like neighbours, and to about 0.03 electron. In our tests an imbalance of under 0.2 electron followed the gradient poorly. In a few test crystals an s electron was worth about −19 mm/s of shift, and a p electron +1."]}, "run_times": {"this_property": ["r²SCAN single point with electric field gradients, 2 runs (11 atoms): 11 s (360 k-points) and 18 s (768 k-points) on 16 vCPUs (AMD EPYC).", "r²SCAN single point (11 atoms, 360 k-points): 15 s on 16 vCPUs (AMD EPYC).", "Together these used 12 vCPU-minutes."]}}